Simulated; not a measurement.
{"formula": "Y4Ag2In5", "space_group": "P2/m", "property": "Bader charges", "method": {"name": "r²SCAN, with Bader's analysis of the density", "program": "our DFT code", "known_error": "In our tests on over 100 crystals, our DFT code's and VASP's mean charges of an element differed by 0.01 e in the median, and by about 0.3 e at most, in perchlorates, where our DFT code's match a calculation with all the electrons."}, "notes": ["Sites are numbered by element in the order of the structure's list, and are given only where an element's atoms differ by 0.05 e or more.", "A Bader charge is not an oxidation state: in a salt it's usually smaller, and in an alloy it also counts how the atoms share the space.", "Our own script averages the atoms' charges, and gives any maximum of the density on a bond between two like atoms of a non-metal or metalloid to those atoms.", "Electrons between the atoms, as in an electride, count as an atom's unless the density has a maximum there."], "structure": {"cell": {"a": 7.716, "b": 3.593, "c": 9.947, "beta": 94.7}, "sites": [["Y", "2m", 0.2417, 0, 0.5606], ["Y", "2m", 0.3247, 0, 0.1226], ["Ag", "2n", 0.4344, 0.5, 0.3655], ["In", "1b", 0, 0.5, 0], ["In", "2n", 0.0568, 0.5, 0.3071], ["In", "2n", 0.3198, 0.5, 0.841]], "relaxed_in": "r²SCAN", "starting_structure": "a calculated one from the Alexandria database"}, "values": {"mean_charges_e": {"Y": 1.56, "Ag": -1.13, "In": -0.8}, "charges_of_unlike_sites_e": {"In1": -0.71, "In2": -0.81, "In3": -0.82}, "mean_basin_volumes_Å3": {"Y": 17.5, "Ag": 25.7, "In": 30.7}}, "ground_state": {"method": "r²SCAN", "program": "our DFT code", "energy_above_hull_meV_per_atom": 71, "magnetic_order": "none"}, "run_times": {"this_property": ["Our DFT code, r²SCAN single point with Bader charges (11 atoms, 320 k-points): 17 s on 16 vCPUs (AMD EPYC)."]}}